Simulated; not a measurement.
{"formula": "KCdVBr6", "space_group": "C2/c", "property": "orbital make-up of the electronic states", "method": {"name": "r²SCAN+U+rVV10 (U = 1 eV on V), with Löwdin's projections of the states", "program": "our DFT code", "known_error": "In our tests on eleven compounds of Cr to Ni, VASP's U, which acts on other orbitals than our DFT code's, gave the d states 1 to 9 points more of the valence edge, in one made the lowest empty state another band's, and moved the d states' centre up by up to 0.4 eV and the anion's p down by up to 0.6 in the five where those were compared, while another choice of orbitals often changes a share by 10 to 60% of itself."}, "notes": ["Our DFT code projects the states on free atoms' orbitals, made orthogonal by Löwdin's method, and our own script averages over energy, so counts and shares are approximate.", "A shell's centre is the mean energy of the middle 80% of its filled states, over all its element's atoms, and its marks are the means around their 10% and 90% points. Its count includes its share of the bonds, so a formally empty shell has one too.", "In our tests against measurement (in arXiv:1505.05245 and arXiv:2007.11150), r²SCAN put the d states of Zn and Cd 1.6 to 3.2 eV too high.", "Energies are from the valence-band top, and states are counted down to −17 eV. A shell may have gaps between its marks, so its centre is a mean and needn't be a level. Weight in a distant band can pull a mark far out, and the centre too.", "The U lowers the filled states of the shell that it acts on and raises the empty ones, so these figures depend on its size.", "The shares of the highest filled and the lowest empty state are means over any states that are degenerate with them. Those within 0.3 eV can differ, since a flatter band nearby can outweigh that state.", "The rest of the states lies in shells that aren't named, such as most elements' outer s, or in no orbital, as between the atoms. Most metals' empty p shells aren't projected on, so their neighbours' counts and shares take in part of that weight.", "These states are calculated without spin–orbit coupling, which would split Br 4p.", "The remaining notes are on the crystal's structure and ground state.", "In our tests on five chlorides and bromides, the gap in r²SCAN with a U was up to 1.5 eV too narrow.", "r²SCAN+U+rVV10 can choose the wrong magnetic order, or give one to a crystal that really has none.", "With a U, an order of the d orbitals can distort a crystal far more than it really does."], "caution": "The crystal's structure or ground state is in some doubt; see the notes after the results.", "values": {"filled_shells": {"K 3p": {"electrons_per_atom": 6.0, "centre_eV": -12.15, "lower_mark_eV": -12.2, "upper_mark_eV": -12.1}, "Cd 4d": {"electrons_per_atom": 10.0, "centre_eV": -7.2, "lower_mark_eV": -7.3, "upper_mark_eV": -7.1}, "V 3d": {"electrons_per_atom": 3.4, "centre_eV": -1.54, "lower_mark_eV": -3.5, "upper_mark_eV": -0.1}, "Br 4p": {"electrons_per_atom": 5.5, "centre_eV": -1.68, "lower_mark_eV": -3.3, "upper_mark_eV": -0.4}}, "shares_within_0.3_eV_of_the_valence_band_top_percent": {"Br 4p": 52, "V 3d": 46, "Cd 4d": 1, "the rest": 1}, "shares_within_0.3_eV_of_the_conduction_band_bottom_percent": {"V 3d": 85, "Br 4p": 13, "the rest": 2}, "shares_of_the_highest_filled_state_percent": {"Br 4p": 52, "V 3d": 47, "the rest": 1}, "shares_of_the_lowest_empty_state_percent": {"V 3d": 86, "Br 4p": 11, "the rest": 2}}, "structure": {"cell": {"a": 6.912, "b": 11.993, "c": 13.746, "beta": 90.55}, "sites": [["K", "4a", 0, 0, 0], ["Cd", "4e", 0, 0.3336, 0.25], ["V", "4e", 0, 0.668, 0.25], ["Br", "8f", 0.1236, 0.4887, 0.8616], ["Br", "8f", 0.1685, 0.1916, 0.8604], ["Br", "8f", 0.201, 0.1788, 0.3591]], "relaxed_in": "r²SCAN+U+rVV10 (U = 1 eV on V)", "starting_structure": "a calculated one from the Alexandria database"}, "ground_state": {"method": "r²SCAN+U+rVV10", "program": "our DFT code", "energy_above_hull_meV_per_atom": 37, "magnetic_order": "antiferromagnetic", "kind_of_order_is_decided_in_this_method": false}, "notes_on_the_results": {"notes": ["The highest energy at which K 3p holds most of the states is −12.09 eV, and the next band begins 4.80 eV above that.", "The remaining notes are on the crystal's structure and ground state.", "The crystal's relaxation began in space group P-31c with 18 atoms in the primitive cell, and didn't keep that symmetry.", "The magnetic order is undecided, since the lowest states are too close to rank with confidence.", "The gap depends on the order: in r²SCAN+U+rVV10 and on the same k-points, another state, with a net moment of 2.0 μB per formula unit, has a gap that is 0.11 eV narrower.", "The electrons with a U may settle in several states, and this is the lowest that a search found in this cell."]}, "run_times": {"this_property": ["Our DFT code, r²SCAN+U+rVV10 single point with density of states (36 atoms, 36 k-points, 160-point k-mesh for the density of states, spin-polarised): 10 min on 16 vCPUs (Intel Xeon)."]}}